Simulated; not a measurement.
{"formula": "ZnSiN2", "space_group": "Pna2_1", "property": "band gap's change with temperature", "method": {"name": "the non-adiabatic theory of Allen, Heine and Cardona, with r²SCAN's electrons and harmonic phonons from displaced atoms in a supercell, and a learned potential's thermal expansion", "program": "VASP 6.6.1, with our DFT code for the Born charges, the electronic permittivity and the expansion's effect on the gap; UPET 0.3.1 for the learned potentials; phonopy 4.13.0 to test the phonons; and our own scripts for the force constants, the longest polar waves, Fröhlich's estimate and the expansion", "known_error": "In our tests on tetrahedral group IV, III–V and II–VI semiconductors, 12 slopes near 300 K were typically 12% off measurement, mostly too gentle, and 15 zero-point shifts 40% off (most against the values in Miglio et al., arXiv:2011.12765), mostly too large in size, but other crystals may err far more: in LiH the method missed nearly all of the gap's measured fall from 0 to 300 K."}, "notes": ["Each shift, and each change of the cell, is from the static crystal, whose atoms are at rest. A band edge's shift is positive upward in energy. The edges' wave vectors are the ground state's, and a real or warm crystal may order its valleys otherwise. Excitons, spin–orbit coupling and the phonons' anharmonicity are left out.", "The thermal expansion is by the quasi-harmonic approximation to first order, in the learned potential PET-OMAD, on a structure that the potential relaxed and DFT didn't. Its strains are put on the cell that is given, and DFT gives their effect on the gap.", "Such potentials' expansions are typically 10 to 20% off measurement, and sometimes far more, and they often err on which axis expands more.", "The phonons were calculated in one supercell, of 64 atoms and with one wave vector for its electrons, and interpolated to a mesh of 14×12×16, with a correction for longer polar waves.", "A broadening of the levels by 20 meV leaves the polar phonons' part of the slope unsure by about 20%, and usually too steep.", "The interpolation has the atoms' dipoles but not their quadrupoles, which overstates the piezoelectric coupling to sound, and can steepen the gap's fall by a few hundredths of a meV/K.", "Fröhlich's binding, αħω, is what the field of the polar phonons alone would give a carrier at its band edge, and is only for comparison. Its mass is the square of the mean of √m over directions and over the edge's bands, a polar phonon's energy from the edge.", "A band edge's k is in the reciprocal vectors of the cell that is given.", "The gap at 300 K is the ground state's gap plus the shift, so it has that gap's error.", "The remaining notes are on the crystal's structure and ground state.", "The gap in r²SCAN is typically 20 to 30% too narrow, by our tests."], "values": {"slope_at_300_K_meV_per_K": -0.52, "zero_point_shift_meV": -389, "shift_at_300_K_meV": -468, "change_from_0_to_300_K_meV": -79, "band_gap_at_300_K_in_r²SCAN_eV": 3.4, "by_vibrations_at_a_fixed_lattice": {"slope_at_300_K_meV_per_K": -0.41, "zero_point_shift_meV": -322, "shift_at_300_K_meV": -384}, "by_thermal_expansion": {"slope_at_300_K_meV_per_K": -0.11, "zero_point_shift_meV": -67, "shift_at_300_K_meV": -83}, "valence_edge_at_a_fixed_lattice": {"at": "the zone-boundary point k = (0, 0.5, 0.5)", "slope_at_300_K_meV_per_K": 0.22, "zero_point_shift_meV": 183, "shift_at_300_K_meV": 219}, "conduction_edge_at_a_fixed_lattice": {"at": "Γ", "slope_at_300_K_meV_per_K": -0.18, "zero_point_shift_meV": -139, "shift_at_300_K_meV": -166}, "frohlich_coupling": {"hole": 1.7, "electron": 0.73}, "frohlich_binding_meV": {"hole": 161, "electron": 69}, "frohlich_mass_m_e": {"hole": 1.9, "electron": 0.35}, "mean_electronic_permittivity": 4.8, "mean_static_permittivity": 9.3, "mean_polar_phonon_meV": 94, "mean_phonon_meV": 62, "rms_displacement_along_one_axis_pm": {"N": {"0 K": 4.7, "300 K": 5.9}, "Si": {"0 K": 3.8, "300 K": 5.1}, "Zn": {"0 K": 3.9, "300 K": 6.6}}, "volume_change_in_a_learned_potential_percent": {"0 K": 0.84, "300 K": 1.05}, "axes_change_at_300_K_in_a_learned_potential_percent": {"a": 0.34, "b": 0.3, "c": 0.42}}, "structure": {"cell": {"a": 5.235, "b": 6.254, "c": 5.022}, "sites": [["Zn", "4a", 0.0837, 0.1245, 0], ["Si", "4a", 0.0727, 0.6251, 0.0009], ["N", "4a", 0.0555, 0.5988, 0.3468], ["N", "4a", 0.1077, 0.1519, 0.4055]], "relaxed_in": "r²SCAN", "starting_structure": "a calculated one from the Materials Project"}, "ground_state": {"method": "r²SCAN", "program": "our DFT code", "energy_above_hull_meV_per_atom": 0, "band_gap_eV": 3.87, "magnetic_order": "none"}, "notes_on_the_results": {"notes": ["A second learned potential, PET-MAD, gives its own expansion, likewise of a structure that it relaxed, which moves the gap by −65 meV at 0 K and −80 meV at 300 K, with a slope of −0.104 meV/K.", "Halving that mesh moves the shifts at 0 and 300 K by 10 and 6 meV, and the slope by 0.02 meV/K.", "In VASP's runs for the vibrations, the gap between the wave vectors of the ground state's edges is 3.91 eV before any shift."]}, "run_times": {"this_property": ["Our DFT code, r²SCAN single point, 8 runs (16 atoms): from 20 s (72 k-points) to 46 s (240 k-points) on 4 vCPUs (Intel Xeon), summing to 3.8 min.", "Our DFT code, r²SCAN DFPT permittivity and Born charges with their ground state (16 atoms, 72 k-points, 288-point k-mesh for the field's response in a reduced basis): 98 s on 16 vCPUs (Intel Xeon).", "The learned potential PET-OMAD, relaxation, and quasi-harmonic phonons in supercells (16-atom unit cell): 2.6 min on 4 vCPUs (Intel Xeon).", "Our DFT code, r²SCAN single point with band energies, 10 runs (16 atoms, 72 k-points): from 12 s (bands at 6 k-points) to 34 s (bands at 57 k-points) on 4 vCPUs, summing to 4.2 min.", "The learned potential PET-MAD, relaxation, and quasi-harmonic phonons in supercells (16-atom unit cell): 6.4 min on 4 vCPUs (AMD EPYC)."]}}